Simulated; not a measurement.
{"formula": "Bi2Pt2O7", "space_group": "Fd-3m", "property": "infrared spectrum", "method": {"name": "r²SCAN, from the harmonic vibrations at Γ and the Born charges", "program": "dft", "known_error": "In our tests of r²SCAN on 200 measured infrared and Raman lines of 41 crystals, half of the frequencies were within 1.6% and nine in ten within 7%, soft ones worst, but no intensity was compared with a measurement."}, "notes": ["By symmetry, the optical modes are A1g + Eg + 4T2g, seen in Raman spectra alone; 7T1u, seen in infrared spectra alone; and 3A2u + 3Eu + 2T1g + 4T2u, seen in neither.", "The lines are at their harmonic, transverse frequencies, and a negative one is imaginary. Stability away from Γ wasn't calculated. Intensities are areas, averaged over directions and for a mole of the formula as it's written. A relative one has the largest as 100, and is null where symmetry forbids the line. Only the main shares of the kinetic energy are given. A line with no motion named may still stretch bonds.", "The remaining notes are on the crystal's structure and ground state.", "The ground state's two gaps alone don't show whether spin–orbit coupling has inverted the bands.", "With spin–orbit coupling a gap in r²SCAN is usually too narrow, unless the bands are inverted, so it needn't be nearer the real one than the gap without."], "caution": "Some of these results are doubtful; see the notes after them.", "structure": {"origin_choice": 2, "cell": {"a": 10.423}, "sites": [["Bi", "16c", 0, 0, 0], ["Pt", "16d", 0.5, 0.5, 0.5], ["O", "8a", 0.125, 0.125, 0.125], ["O", "48f", 0.4183, 0.125, 0.125]], "relaxed_in": "r²SCAN", "starting_structure": "a calculated one from the Materials Project"}, "values": {"infrared_active_lines": 7, "strongest_line_cm-1": 577, "its_intensity_km_per_mol": 2935, "total_intensity_km_per_mol": 7006, "highest_polar_longitudinal_frequency_cm-1": 620, "lines": [{"frequency_cm-1": -12, "symmetry": "T2u", "relative_intensity": null, "raman_active": false, "kinetic_energy": "Bi 100%"}, {"frequency_cm-1": 28, "symmetry": "T1u", "relative_intensity": 3, "raman_active": false, "kinetic_energy": "Bi 38%, Pt 32%, O 30%"}, {"frequency_cm-1": 79, "symmetry": "Eu", "relative_intensity": null, "raman_active": false, "kinetic_energy": "Bi 86%"}, {"frequency_cm-1": 104, "symmetry": "T1u", "relative_intensity": 12, "raman_active": false, "kinetic_energy": "Bi 84%"}, {"frequency_cm-1": 162, "symmetry": "T2u", "relative_intensity": null, "raman_active": false, "kinetic_energy": "Pt 88%"}, {"frequency_cm-1": 166, "symmetry": "T1u", "relative_intensity": 45, "raman_active": false, "kinetic_energy": "O 53%, Pt 26%, Bi 21%"}, {"frequency_cm-1": 191, "symmetry": "Eu", "relative_intensity": null, "raman_active": false, "kinetic_energy": "Pt 74%"}, {"frequency_cm-1": 195, "symmetry": "T1u", "relative_intensity": 28, "raman_active": false, "kinetic_energy": "Pt 58%, O 33%"}, {"frequency_cm-1": 204, "symmetry": "A2u", "relative_intensity": null, "raman_active": false, "kinetic_energy": "Pt 59%, Bi 38%"}, {"frequency_cm-1": 226, "symmetry": "A2u", "relative_intensity": null, "raman_active": false, "kinetic_energy": "Bi 62%, Pt 37%"}, {"frequency_cm-1": 235, "symmetry": "T1g", "relative_intensity": null, "raman_active": false, "kinetic_energy": "O 100%"}, {"frequency_cm-1": 298, "symmetry": "T1u", "relative_intensity": 31, "raman_active": false, "kinetic_energy": "O 83%"}, {"frequency_cm-1": 303, "symmetry": "T2u", "relative_intensity": null, "raman_active": false, "kinetic_energy": "O 92%"}, {"frequency_cm-1": 312, "symmetry": "T2g", "relative_intensity": null, "raman_active": true, "kinetic_energy": "O 100%"}, {"frequency_cm-1": 427, "symmetry": "Eg", "relative_intensity": null, "raman_active": true, "kinetic_energy": "O 100%"}, {"frequency_cm-1": 438, "symmetry": "T2g", "relative_intensity": null, "raman_active": true, "kinetic_energy": "O 100%"}, {"frequency_cm-1": 491, "symmetry": "A1g", "relative_intensity": null, "raman_active": true, "kinetic_energy": "O 100%"}, {"frequency_cm-1": 500, "symmetry": "A2u", "relative_intensity": null, "raman_active": false, "kinetic_energy": "O 96%"}, {"frequency_cm-1": 514, "symmetry": "T1u", "relative_intensity": 21, "raman_active": false, "kinetic_energy": "O 93%"}, {"frequency_cm-1": 515, "symmetry": "T2g", "relative_intensity": null, "raman_active": true, "kinetic_energy": "O 100%"}, {"frequency_cm-1": 528, "symmetry": "Eu", "relative_intensity": null, "raman_active": false, "kinetic_energy": "O 86%"}, {"frequency_cm-1": 577, "symmetry": "T1u", "relative_intensity": 100, "raman_active": false, "kinetic_energy": "O 90%", "motion": "stretches Pt–O"}, {"frequency_cm-1": 596, "symmetry": "T2u", "relative_intensity": null, "raman_active": false, "kinetic_energy": "O 95%", "motion": "stretches Pt–O"}, {"frequency_cm-1": 625, "symmetry": "T1g", "relative_intensity": null, "raman_active": false, "kinetic_energy": "O 100%", "motion": "stretches Pt–O"}, {"frequency_cm-1": 651, "symmetry": "T2g", "relative_intensity": null, "raman_active": true, "kinetic_energy": "O 100%", "motion": "stretches Pt–O"}]}, "ground_state": {"method": "r²SCAN", "program": "dft", "energy_above_hull_meV_per_atom": 11, "magnetic_order": "none"}, "notes_on_the_results": {"notes": ["The Born charges, as means over directions and each element's atoms, are 4.92 for Bi, 2.34 for Pt and −2.07 for O. A flat surface's strongest phonon polariton, at which the permittivity is −1, lies at 615 cm⁻¹.", "The lowest vibration at Γ, at 12i cm⁻¹, is too near zero to tell whether the crystal would distort.", "Spin–orbit coupling may invert the bands, and these values, which leave it out, could then be far off.", "The remaining notes are on the crystal's structure and ground state.", "In our tests on compounds of Rh, Ir, Pd, Pt or Au with oxygen or a halogen, so narrow a gap in r²SCAN was typically 45 to 65% narrower than HSE06's, which may itself be too wide."]}, "run_times": {"this_property": ["r²SCAN DFPT Γ-point phonons, permittivity and Born charges with their ground state (22 atoms, 5×5×5 k-mesh, 5×5×5 k-mesh for the density and further k-points of its own for the field's response): 86 s on 16 vCPUs (AMD EPYC).", "r²SCAN DFPT Γ-point phonons with their ground state (22 atoms, 7×7×7 k-mesh): 2.9 min on 16 vCPUs (AMD EPYC).", "Together these used 69 vCPU-minutes."]}}